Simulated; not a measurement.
{"film": "amorphous InGaZnO₄", "defect": "one added H", "series": "Added H atoms in amorphous InGaZnO₄, from site to site", "method": "Plane-wave PAW DFT in our DFT code, at the one k-point (¼, ¼, ¼) and at the film's own fixed lattice. r²SCAN found the structures, with the middle of a smooth cutoff at 330 eV in the searches and then at 540 eV. HSE06, DD-PBE0 and HISS are single points at those structures, at 510 eV. DD-PBE0 has 1/ε∞ = 0.276 of exact exchange, by the film's calculated ε∞, and HISS is a double range-separated hybrid. An even number of electrons was relaxed without spin, and then tested for a lower magnetic state in r²SCAN, but in the hybrids only at saddles with a narrow gap. \"HSE06, relaxed\" is no single point, but has each structure converged again in HSE06. At each charge DFT relaxed starting structures about the site, and for a full shell that stayed there a learned potential proposed more. The lowest form at the site was taken, which needn't be the lowest in the cell. Where hops were searched, it then settled, step by step, into any lower minimum that it reaches with its electrons kept, either over less than 0.2 eV or, if that minimum is no hop away, by a way no higher than its lowest hop. Values are for the settled form unless they say otherwise. H was searched throughout one sphere, of radius 3.5 Å about an O, so its forms lie at different places. At +1 it's a hydroxyl. At −1 it was searched as H⁻ on metal, and separately as a hydroxyl beside two electrons that metals trap within 4.2 Å of the H, and a level takes the lower of those in each method unless it says otherwise. That second search mostly began by drawing two metals together as the O between them made way. It had no learned potential, hops or settling, so how fast its form arises is unknown, and charge 0 wasn't started from it. A formation energy has the Fermi level at the conduction edge, counts O from ½O₂ and H from ½H₂ at rest, and has Kumagai and Oba's correction for a charge's images. A level (q/q′) is the Fermi level at which those charges tie. Levels are counted from the same method's conduction edge in the perfect cell, with its atoms at rest, so a negative one is in the gap and a positive one in the band. That edge is at Γ, from a 2×2×2 mesh. Electrons that spread over more than a quarter of the atoms are the band's, and give no value. Atoms' shares and charges, lengths and harmonic wavenumbers are r²SCAN's. A free energy adds the ideal gas and three modes for each atom that comes or goes, and no other change in the film's vibrations or edges. To see whether the glass itself had relaxed, each full shell's form was undone, with any missing O put back in the best of up to 25 holes. A form one hop away wasn't, and may include such a gain. It's the end of one of the lowest few hops, and others may end lower. In, Ga and Zn count as bonded to O within 2.65, 2.35 and 2.5 Å, and to H within 2.45, 2.2 and 2.25. A bond to O is broken or made if it passes that by 0.15 Å on both sides. Coordinates are in Å from the O, the vacant site, the H or the middle of two H.", "film's_making": "The film is modelled by 8 cubic, periodic and stoichiometric cells of 168 atoms, with no surface and no hydrogen of their own. A learned potential cooled each from a melt, at 10 K/ps from 1,900 to 700 K, at no pressure. r²SCAN relaxed the cells to zero pressure, though a cube keeps a shear stress of about 1 GPa, and aged them: it put a vacancy (neutral, and +2) or a proton at each O, or a hydride beside each metal atom, relaxed, undid that and relaxed again, and kept any form that was over 0.04 eV lower with no O–O or metal–metal bond. A wider search can still find lower ones. A sputtered or ALD film isn't made so, and its structure may differ.", "known_errors": "At 34 sites r²SCAN's search was repeated with twice the effort and another seed. Of their 60 forms, 49 kept their energy within 0.05 eV. Seven came out lower, by up to 0.4 eV (about 30% of r²SCAN's gap), and four higher, by up to 0.75. Forms in five compositions were relaxed again in cells eight times as large, in r²SCAN at the lower cutoff and with no new search. Some bare vacancies then gave their electrons to the band, and fell by 0.4 to 1.5 eV (30% of r²SCAN's gap or more), so the small cell can hold forms that a film wouldn't. They were all three neutral ones whose filled level lay within 0.3 eV of the conduction edge, three of 13 from there to 0.7, and seven of nine at +1 within 0.6, but none of 13 deeper forms. With electrons kept at the defect, 39 levels moved by 0.05 eV (root mean square; 4% of that gap), and 81 formation energies by 0.06, but 20 others, in which more than five atoms move over 0.5 Å, by 0.18 (15%). At the same structures, 16 r²SCAN levels differed in VASP by 0.04 eV, and 40 formation energies by 0.07 (root mean squares; 3 and 5% of the gap). From each method's conduction edge, 29 levels lay on average 0.57 eV higher in r²SCAN than in the RPA with G₀W₀'s edge, and 0.40 higher in HSE06 (19 and 14% of G₀W₀'s gap). DD-PBE0's and HISS's differed from the RPA's by 2 and 5% of it (root mean squares), though their gaps are 17% wider. Those tests were made before the hydroxyl was searched at −1. With about twice the starts its energy stayed within 0.05 eV at 17 of 24 sites, fell at six, by up to 0.3 eV (about 25% of r²SCAN's gap), and rose at one, by 0.4. A site then also starts from the whole cell's other minima, which lowered about one in eight, by a median of 0.3 eV and up to 1.2. Others may be missed by as much. In cells eight times as large, 20 forms with two electrons trapped beside one H were relaxed again too. Five of the nine whose filled level lay over r²SCAN's conduction edge or within 0.3 eV of it gave them to the band, but none of 11 deeper ones. With their electrons kept, their levels moved by 0.05 eV (root mean square; 3% of r²SCAN's gap). With the hydroxyl, 13 r²SCAN levels differed in VASP by 0.02 eV (2% of the gap), and 11 lay on average 0.57 eV over the RPA's, HSE06's 0.36 over, DD-PBE0's 0.04 under and HISS's 0.06 over (19, 12, 1 and 2% of G₀W₀'s gap). The correction for images puts its whole charge at the H, which by a model of two point charges lowers its level by about 0.02 eV.", "lab_check": "We found no measured thermodynamic level or formation energy of this defect in an amorphous film, so those and their trends with composition are unchecked. r²SCAN and HSE06 make H a shallow donor in crystalline ZnO, In₂O₃ and β-Ga₂O₃, as H or muonium is observed to be, while DD-PBE0 and HISS put its (+1/−1) level 0.3 eV under β-Ga₂O₃'s conduction edge. In dense amorphous InGaZnO₄ each method makes the lowest H⁺ stabler than the lowest H⁻ up to the conduction edge, in all eight cells, and in HSE06 no neutral atom was stable at any of 58 sites, as measured carriers and muons imply. A hydroxyl beside two trapped electrons, which was searched after that check, is stabler than the cell's lowest H⁺ at the edge in one of them in DD-PBE0 and HISS, and in none in r²SCAN or HSE06. With no bar set, H⁻'s filled level there (at the 50 or so sites where it stood out from the valence band) was on average 27% shallower in HSE06 than a measured state that grows with H but may be OH's, and 3 to 6% deeper in HISS and DD-PBE0. Five of hydrogen's harmonic wavenumbers in crystalline ZnO and In₂O₃ were 5.3% from measured ones in r²SCAN (root mean square, with the stretches' anharmonicity taken out), which just misses our bar of 5%. HSE06's gap of amorphous InGaZnO₄ is 21% under measured ones, and DD-PBE0's and HISS's are 8 to 9% over.", "cell": {"atoms": "In24 Ga24 Zn24 O96", "side_Å": 12.93, "film's_density_g/cm³": 5.84}, "site": "cell 2, site 132, an O that was chosen at random, apart from its cell's others", "cell's_gap_eV": {"r²SCAN": 1.43, "HSE06": 2.58, "DD-PBE0": 3.53, "HISS": 3.49, "HSE06, relaxed": 2.64}, "calculated_static_permittivity_in_the_correction": 13.1, "charges": [{"charge": "+1", "starting_structures": "54, of which 9 went to another place or bonding", "hydrogen_is": "a hydroxyl", "hydrogen": [{"nearest_O_Å": 0.991, "next_O_Å": 1.74, "between_those_O_Å": 2.7, "nearest_O's_metals": "Ga at 2.09 Å (5 O), In at 2.11 Å (5 O), Zn at 2.23 Å (5 O)", "Bader_charge_e": 0.62}], "from_the_chosen_site_Å": 3.37, "film's_change": {"furthest_move": "Zn by 0.56 Å", "move_over_0.5_Å": "1 Zn", "bonds_made": "2 Zn–O"}, "atoms_within_3.5_Å_xyz": "H 0.00 0.00 0.00; O -0.49 0.63 0.59; O 0.98 -1.33 -0.56; In -2.42 -0.21 0.67; Ga 2.52 -0.50 0.13; Ga -0.83 2.54 -0.19; Zn 0.80 1.32 2.27; O 2.21 0.00 1.87; O -2.01 1.61 -1.40; In 0.18 -2.99 0.53; O -1.79 -2.39 0.73; O 2.98 0.91 -0.87; O -0.07 2.94 1.54; O -2.99 -1.03 -1.31; In 0.94 -2.05 -2.59", "H's_wavenumbers_cm⁻¹": [3206, 1126, 901], "formation_energy_eV": {"r²SCAN": -1.06, "HSE06": -0.81, "DD-PBE0": -0.41, "HISS": -0.41, "HSE06, relaxed": -0.78}, "of_which_the_images'_correction_in_r²SCAN_eV": 0.11, "to_add_for_a_free_energy_eV": {"for its H, against 0.05 bar of H₂": {"100 °C": 0.44, "250 °C": 0.57}}}, {"charge": "0", "searched_without": "any start from the hydroxyl beside trapped electrons, which with one electron may be a form too, and the lowest", "starting_structures": "2, of which 2 gave electrons to the conduction band", "no_form": "r²SCAN found none here, and the hybrids weren't tried."}, {"charge": "−1", "searched_as": "H⁻ on metal", "starting_structures": "45, of which 8 went to another place or bonding and 6 gave electrons to the conduction band", "hydrogen_is": "H on metal", "hydrogen": [{"nearest_O_Å": 2.613, "its_metals": "Zn at 1.67 Å (3 O), Zn at 1.68 Å (3 O)", "Bader_charge_e": -0.45}], "from_the_chosen_site_Å": 2.94, "film's_change": {"furthest_move": "O by 1.23 Å", "move_over_0.5_Å": "1 O", "bonds_broken": "2 Zn–O", "bonds_made": "1 In–O"}, "atoms_within_3.5_Å_xyz": "H 0.00 0.00 0.00; Zn -0.88 1.21 -0.75; Zn 1.35 -0.89 -0.44; In 0.75 1.49 1.94; O 1.84 1.84 0.25; O 0.36 -2.32 -1.36; O 0.11 -0.34 2.75; O -1.15 2.34 1.09; O -2.38 0.43 -1.65; O 2.40 -1.53 1.02; O -2.81 0.06 1.14; O 0.29 2.16 -2.12; O 2.44 -0.04 -1.84; Ga 2.09 1.77 -1.78; O -0.59 -2.93 1.47; Zn -2.24 -1.78 1.71", "H's_wavenumbers_cm⁻¹": [1642, 896, 713], "highest_filled_Kohn–Sham_level_with_over_8%_on_H,_where_near_or_over_the_valence_edge_eV": {"r²SCAN": -1.11, "HSE06": -2.11, "DD-PBE0": -3.04, "HISS": -2.94, "HSE06, relaxed": -2.15}, "formation_energy_eV": {"r²SCAN": 1.29, "HSE06": 1.24, "DD-PBE0": 0.84, "HISS": 0.94, "HSE06, relaxed": 1.2}, "of_which_the_images'_correction_in_r²SCAN_eV": 0.11, "a_lower_form_one_hop_away": {"hop": "from H on metal to a hydroxyl", "barrier_in_r²SCAN_eV": 1.12, "formation_energy_eV": {"r²SCAN": 1.18, "HSE06": 0.88, "DD-PBE0": 0.45, "HISS": 0.43, "HSE06, relaxed": 0.85}}, "to_add_for_a_free_energy_eV": {"for its H, against 0.05 bar of H₂": {"100 °C": 0.32, "250 °C": 0.44}}}, {"charge": "−1", "searched_as": "a hydroxyl beside two trapped electrons", "starting_structures": "95, of which 50 gave electrons to the conduction band, 14 went to another place or bonding and 3 trapped their charge elsewhere in the film", "hydrogen_is": "a hydroxyl", "hydrogen": [{"nearest_O_Å": 0.972, "next_O_Å": 2.23, "between_those_O_Å": 3.01, "nearest_O's_metals": "Zn at 1.99 Å (4 O), Zn at 2.00 Å (4 O), In at 2.32 Å (4 O)", "Bader_charge_e": 0.58}], "trapped_electrons": {"of_the_highest_filled_level": "In with 4 O has 35% (and gains 0.91 e), In with 5 O has 5% (and gains 0.09 e)", "closest_of_those_metals": "In–In at 3.29 Å, against 3.49 in the perfect film"}, "from_the_chosen_site_Å": 2.31, "film's_change": {"furthest_move": "O by 1.30 Å", "move_over_0.5_Å": "3 O and 1 In", "bonds_broken": "3 In–O", "bonds_made": "1 In–O and 1 Zn–O"}, "atoms_within_3.5_Å_xyz": "H 0.00 0.00 0.00; O 0.66 0.42 -0.58; O -2.12 0.39 0.57; Zn -0.50 1.87 -1.33; O 0.89 -0.02 2.28; Zn 2.08 -0.83 -1.17; Zn -1.72 -1.50 1.18; In 2.09 1.25 1.05; O 0.03 -2.58 0.88; O -1.83 0.80 -2.23; O -0.88 2.91 0.30; O 1.10 -2.23 -2.02; O 3.01 -0.98 0.52; Ga -3.05 -0.08 -1.13; Ga -2.16 2.08 1.33; In 1.82 -1.88 2.15; Ga 0.32 -3.29 -0.80; O -2.84 -1.85 -0.39", "H's_wavenumbers_cm⁻¹": [3636, 844, 639], "trapped_electrons'_Kohn–Sham_level_eV": {"r²SCAN": -0.16, "HSE06": -0.65, "DD-PBE0": -1.46, "HISS": -1.05, "HSE06, relaxed": -0.77}, "formation_energy_eV": {"r²SCAN": 0.73, "HSE06": 0.49, "DD-PBE0": 0.1, "HISS": 0.24, "HSE06, relaxed": 0.46}, "of_which_the_images'_correction_in_r²SCAN_eV": 0.09, "to_add_for_a_free_energy_eV": {"for its H, against 0.05 bar of H₂": {"100 °C": 0.43}}, "relaxed_at_+1,_in_r²SCAN_at_the_lower_cutoff": {"over_the_form_given_at_+1_eV": 0.63, "film's_furthest_atom_from_its_first_place_Å": 0.85}}], "level_(+1/−1)_from_the_conduction_edge_eV": {"r²SCAN": 0.9, "HSE06": 0.65, "DD-PBE0": 0.25, "HISS": 0.32, "HSE06, relaxed": 0.62}, "that_level_with_each_form_at_−1_eV": {"searched as H⁻ on metal": {"r²SCAN": 1.17, "HSE06": 1.03, "DD-PBE0": 0.62, "HISS": 0.67, "HSE06, relaxed": 0.99}, "searched as a hydroxyl beside two trapped electrons": {"r²SCAN": 0.9, "HSE06": 0.65, "DD-PBE0": 0.25, "HISS": 0.32, "HSE06, relaxed": 0.62}}, "that_level_with_the_lower_forms_one_hop_away_eV": {"r²SCAN": 0.9, "HSE06": 0.65, "DD-PBE0": 0.25, "HISS": 0.32, "HSE06, relaxed": 0.62}, "stable_charge_at_the_conduction_edge,_before_any_hop": {"r²SCAN": "+1", "HSE06": "+1", "DD-PBE0": "+1", "HISS": "+1", "HSE06, relaxed": "+1"}, "those_methods_agree_on_it": true, "notes": ["In the second form at −1, in r²SCAN, the highest filled level lies over the conduction edge or within 0.3 eV of it, so in a larger cell the band may take its electrons."], "note_on_the_runs": "A run of rough relaxations has up to four, with the time of all and the steps of the longest.", "run_times": ["rough r²SCAN relaxations of a search, in our DFT code, 46 runs (168 to 169 atoms): 65 to 3,164 s each on 4 vCPUs (AMD EPYC, Intel Xeon).", "relaxations with a learned potential, and not DFT, 2 runs (169 atoms): 6 to 7 s each on one shared H100.", "rough r²SCAN relaxations of a search, in our DFT code, 13 runs (168 to 169 atoms): 51 to 505 s each on 8 vCPUs (AMD EPYC).", "r²SCAN relaxation and single point, in our DFT code, 5 runs (168 to 169 atoms): 148 to 230 s each on 8 vCPUs (AMD EPYC).", "single points in HSE06, DD-PBE0, HISS, with the search for lower states, in our DFT code, 2 runs (169 atoms): 38 to 42 s each on one H200.", "HSE06 relaxation and single point, in our DFT code, 2 runs (169 atoms): 26 s each on one H100.", "r²SCAN force constants by finite differences, in our DFT code, 3 runs (169 atoms): 227 to 1,107 s each on 8 vCPUs (AMD EPYC, Intel Xeon).", "HSE06 relaxation and single point, in our DFT code, 2 runs (168 to 169 atoms): 22 to 28 s each on one H200.", "the molecule H₂ in each method, in our DFT code (2 atoms): 114 s on 8 vCPUs (AMD EPYC).", "single points in HSE06, DD-PBE0, HISS, with the search for lower states, in our DFT code, 2 runs (168 to 169 atoms): 43 to 45 s each on one H100.", "single points in r²SCAN, HSE06, DD-PBE0, HISS, with the search for lower states, in our DFT code (168 atoms): 114 s on one H200.", "single points in HSE06, with the search for lower states, in our DFT code (168 atoms): 34 s on one H200."]}